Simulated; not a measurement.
{"formula": "SrCa2Cl6", "space_group": "P-31m", "property": "effective masses", "method": {"name": "r²SCAN+rVV10 without spin–orbit coupling or phonons, as the bare bands' conductivity masses, averaged over each edge's carriers at 300 K", "program": "The DFT code and BoltzTraP2 26.3.1", "known_error": "In our tests against HSE06 with spin–orbit coupling, r²SCAN's mean masses were 8% off for the electrons of 12 semiconductors and 13% off for the holes of nine, which were mostly too light."}, "notes": ["A carrier's mass is the harmonic mean over directions.", "The distance to the next band is the least at one k-point, among the states within 0.1 eV of the edge.", "The remaining notes are on the crystal's structure and ground state.", "The gap of a halide in r²SCAN+rVV10 is typically 25 to 35% too narrow, by our tests."], "caution": "Some of these results are doubtful; see the notes after them.", "values": {"electron_mass_mₑ": 0.94, "electron_masses_by_direction_mₑ": {"in the ab plane": 0.83, "along c": 1.3}, "electron_density_of_states_mass_mₑ": 2.1, "effective_density_of_conduction_states_at_300_K_per_cm3": 7.4e+19, "conduction_bottom_at": "M", "distance_to_the_next_conduction_band_eV": 0.3, "hole_mass_mₑ": 2.8, "hole_masses_by_direction_mₑ": {"in the ab plane": 9.7, "along c": 1.2}, "hole_density_of_states_mass_mₑ": 4.2, "effective_density_of_valence_states_at_300_K_per_cm3": 2.2e+20, "valence_top_at": "Γ", "distance_to_the_next_valence_band_eV": 0.1}, "structure": {"cell": {"a": 6.973, "c": 6.171}, "sites": [["Sr", "1a", 0, 0, 0], ["Ca", "2d", "1/3", "2/3", 0.5], ["Cl", "6k", 0.3482, 0, 0.2573]], "relaxed_in": "r²SCAN+rVV10", "starting_structure": "a calculated one, made by putting other elements into a structure from the Materials Project or the Crystallography Open Database and relaxing it with the learned potential PET-OMat"}, "ground_state": {"method": "r²SCAN+rVV10", "program": "dft", "energy_above_hull_meV_per_atom": 31, "magnetic_order": "none"}, "notes_on_the_results": {"notes": ["HSE06 puts the conduction bottom at Γ, so the electrons' masses may differ from these."]}, "run_times": {"this_property": ["r²SCAN+rVV10 single point with band energies (9 atoms, 4×4×4 k-mesh, bands at 37 k-points): 21 s on 4 vCPUs (Intel Xeon).", "r²SCAN+rVV10 single point with band energies, 4 runs (9 atoms, 4×4×4 k-mesh): from 5 s (bands at 254 k-points) to 12 s (bands at 320 k-points) on 16 vCPUs, summing to 34 s.", "BoltzTraP2, band interpolation and Boltzmann transport (9 atoms, 8 bands, 458 irreducible k-points): 7 s on 4 vCPUs (AMD EPYC).", "Together these used 11 vCPU-minutes."]}}